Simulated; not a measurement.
{"formula": "Fe3RhAs8", "space_group": "P2/m", "property": "electric field gradients and quadrupole couplings", "method": {"name": "r²SCAN", "program": "dft", "known_error": "In our tests on 74 crystals, none a known magnet or with a U, 83 quadrupole couplings lay typically 10% from the measured ones, but small ones can be far off, and in four salts with nearly degenerate d orbitals Fe's Mössbauer splittings were mostly 1.6 to 3 times too large."}, "notes": ["The gradients are for atoms at rest. Vzz is the tensor's principal value of largest size. A coupling is the size of eQVzz/h, for the isotope's tabulated quadrupole moment Q (Stone, IAEA, INDC(NDS)-0833, 2021). A site's number counts its element's sites in the structure's order.", "The remaining notes are on the crystal's structure and ground state.", "r²SCAN puts the magnetic metals Cr, Fe and Co too low in energy beside many of their compounds, so one that has been made can seem unstable, most of all where that element is among its competing phases.", "r²SCAN can give a metal moments that are too large, or that the real one lacks, and can choose the wrong order."], "caution": "Some of these results are doubtful; see the notes after them.", "values": {"sites": {"Fe1": {"Vzz_1e21_V_per_m2": -9.68, "asymmetry": 0.95}, "Fe2": {"Vzz_1e21_V_per_m2": -9.21, "asymmetry": 0.98}, "Rh": {"Vzz_1e21_V_per_m2": 7.86, "asymmetry": 0.85}, "As1": {"Vzz_1e21_V_per_m2": -14.5, "asymmetry": 0.37, "Vzz_axis": "at 43° to its shortest bond (to Fe)", "isotope": "75As", "quadrupole_coupling_size_MHz": 109, "highest_NQR_line_MHz": 55.7}, "As2": {"Vzz_1e21_V_per_m2": -18.7, "asymmetry": 0.25, "Vzz_axis": "at 14° to its shortest bond (to Fe)", "isotope": "75As", "quadrupole_coupling_size_MHz": 140, "highest_NQR_line_MHz": 71.0}, "As3": {"Vzz_1e21_V_per_m2": -17.1, "asymmetry": 0.34, "Vzz_axis": "at 16° to its shortest bond (to Fe)", "isotope": "75As", "quadrupole_coupling_size_MHz": 129, "highest_NQR_line_MHz": 65.5}, "As4": {"Vzz_1e21_V_per_m2": -17.5, "asymmetry": 0.6, "Vzz_axis": "towards a neighbouring Fe", "isotope": "75As", "quadrupole_coupling_size_MHz": 132, "highest_NQR_line_MHz": 69.7}}}, "structure": {"cell": {"a": 5.282, "b": 2.977, "c": 12.051, "beta": 90.05}, "sites": [["Fe", "1a", 0, 0, 0], ["Fe", "2n", 0.4985, 0.5, 0.7523], ["Rh", "1c", 0, 0, 0.5], ["As", "2m", 0.179, 0, 0.6895], ["As", "2m", 0.1822, 0, 0.1789], ["As", "2n", 0.32, 0.5, 0.933], ["As", "2n", 0.3355, 0.5, 0.4277]], "relaxed_in": "r²SCAN", "starting_structure": "a calculated one, made by putting other elements into a structure from the Materials Project or the Crystallography Open Database and relaxing it with the learned potential PET-OMat"}, "ground_state": {"method": "r²SCAN", "program": "dft", "energy_above_hull_meV_per_atom": 18, "magnetic_order": "ferrimagnetic"}, "notes_on_the_results": {"notes": ["By Löwdin's projections, As2's p orbital along the axis of Vzz holds 1.32 electrons, and the two across it 1.06 each on average; As3's p orbital along the axis of Vzz holds 1.31 electrons, and the two across it 1.07 each on average; As4's p orbital along the axis of Vzz holds 1.28 electrons, and the two across it 1.04 each on average. These counts move charge from anions to cations, so they compare only between sites with like neighbours, and to about 0.03 electron. In our tests such counts followed large changes of a gradient, but not always those of about 10%.", "At Fe1, Fe2 and Rh, a coarser mesh of k-points may change the gradient by up to a quarter, or by 0.04 × 10²¹ V/m² where it is small.", "The gradients are those of the magnetic state, whose order, uneven filling of the orbitals or slight distortion can give a site a gradient or an asymmetry that the structure's symmetry forbids. Where it makes a site's atoms differ, the largest is given. Vzz runs from −9.21 to +9.20 at Fe2. An NQR line leaves out the hyperfine field of that order, which would split it.", "Where the asymmetry is near 1, Vzz's sign and axis say little."]}, "run_times": {"this_property": ["r²SCAN single point with electric field gradients, 2 runs (24 atoms, spin-polarised): 5.7 min (224 k-points) and 64 min (504 k-points) on 16 vCPUs (AMD EPYC).", "r²SCAN single point (24 atoms, 240 k-points, spin-polarised): 5.5 min on 16 vCPUs (AMD EPYC).", "Together these used 20 vCPU-hours."]}}